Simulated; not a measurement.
{"formula": "AuSb2Se", "space_group": "C2/m", "property": "relaxed structure and formation energy", "method": {"name": "r²SCAN", "program": "dft", "known_error": "On compounds other than oxides and halides in our tests, it missed measured formation enthalpies by 0.06 eV per atom and volumes by 1.6% on average. Its competing phases and elements may have used any of our builds. Put on one zero, their energies agreed within 0.13 meV per atom in nine of ten, but about one magnetic run in fifty ended in another state."}, "notes": ["The values with spin–orbit coupling rest on a further run, with no atom moved. All the others leave it out.", "The hull is built from a list of measured and predicted phases of these elements, in the same method. Most of those were relaxed by a learned potential and then loosely by DFT, which in a few left the potential's cell as it was.", "In our tests the cohesive energies of 22 transition metals missed by 0.4 eV per atom on average, and a compound carries its elements' errors in proportion.", "The states at the Fermi level are averaged over about 0.1 eV.", "The formation energy is relative to fcc Au, rhombohedral Sb and trigonal Se.", "Our list of phases has no other structure of this formula, so none was compared."], "values": {"formation_energy_eV_per_atom": -0.045, "energy_above_hull_meV_per_atom": 110, "cohesive_energy_eV_per_atom": 2.8, "band_gap_eV": 0.0, "states_at_fermi_level_per_eV_per_atom": 0.5, "unenhanced_sommerfeld_coefficient_mJ_per_K2_per_mol_of_atoms": 1.19, "density_g_per_cm3": 8.84, "volume_Å3_per_atom": 24.4, "magnetic_order": "none", "formation_energy_with_spin_orbit_eV_per_atom": -0.054, "band_gap_with_spin_orbit_eV": 0.0, "states_at_fermi_level_with_spin_orbit_per_eV_per_atom": 0.51, "dimensions_of_bonding": 3, "is_polar": false, "nearest_neighbours_Å": {"Au–Sb": 2.81, "Sb–Se": 2.99}, "neighbours": {"Au": "6 Sb at 2.81 Å [octahedron]", "Sb": "3 Au at 2.81 Å and 3 Se (1 at 2.99 and 2 at 3.02 Å)", "Se": "6 Sb (2 at 2.99 and 4 at 3.02 Å) [SeSb₆ octahedron, angles 83 to 97°]"}, "shortest_distances_of_other_pairs_Å": {"Sb–Sb": 3.92, "Au–Au": 4.0}, "lowest_mixture_of_other_formulas": [{"formula": "AuSb2", "space_group": "Pa-3", "share_of_atoms": 0.45, "formation_energy_eV_per_atom": -0.059, "structure_is_from": "the Materials Project"}, {"formula": "AuSbSe", "space_group": "C2/c", "share_of_atoms": 0.3, "formation_energy_eV_per_atom": -0.186, "structure_is_by_analogy": true}, {"formula": "Sb2Se3", "space_group": "Pnma", "share_of_atoms": 0.25, "formation_energy_eV_per_atom": -0.287, "structure_is_from": "the Materials Project"}], "energy_above_that_mixture_meV_per_atom": 110}, "structure": {"cell": {"a": 6.962, "b": 4, "c": 7.36, "beta": 107.78}, "sites": [["Au", "2a", 0, 0, 0], ["Sb", "4i", 0.2593, 0, 0.7737], ["Se", "2d", 0, 0.5, 0.5]], "relaxed_in": "r²SCAN", "before_relaxation": {"source": "a calculated one from the Alexandria database", "space_group": "C2/m", "cell": {"a": 7.045, "b": 3.986, "c": 7.42, "beta": 106.91}, "sites": [["Au", "2a", 0, 0, 0], ["Sb", "4i", 0.2588, 0, 0.7722], ["Se", "2d", 0, 0.5, 0.5]]}}, "notes_on_the_results": {"notes": ["DFT reaches this structure both by itself and after a learned potential has taken the relaxation's first steps. No distortion of lower symmetry was looked for, except any that an order of spins or orbitals brings, so the crystal may be unstable against one.", "The crystal's structure is within 0.1 Å of space group R-3m.", "Through its 3 Se, Sb shares edges with 3 Sb, and corners with 9 Sb (Sb–Se–Sb 83 to 180°). That count leaves out Au.", "No moments survive from a start with parallel spins."]}, "run_times": {"relaxation_and_ground_state": ["The learned potential PET-MAD, first guess at the structure, which DFT may not use (4 atoms): 8 s on 4 vCPUs (AMD EPYC).", "r²SCAN single point, 4 runs (4 atoms): from 13 s (98 k-points, spin-polarised) to 21 s (375 k-points, spin-polarised, light settings) on 4 vCPUs (Intel Xeon), summing to 60 s.", "r²SCAN relaxation, 2 runs (4 atoms): 13 s (405 k-points, 8 steps) and 30 s (2,312 k-points, 7 steps) on 16 vCPUs (Intel Xeon).", "r²SCAN relaxation (4 atoms, 160 k-points, 7 steps): 20 s on 4 vCPUs (Intel Xeon).", "r²SCAN single point with band energies (4 atoms, 500 k-points, bands at 593 k-points): 5 s on 16 vCPUs (AMD EPYC).", "r²SCAN single point with density of states (4 atoms, 1,575 k-points): 8 s on 16 vCPUs (AMD EPYC).", "r²SCAN+SOC single point with density of states (4 atoms, 1,575 k-points): 22 s on 16 vCPUs (AMD EPYC).", "Together these used 27 vCPU-minutes."]}}